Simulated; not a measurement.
{"formula": "Fe3B7O13I", "space_group": "F-43c", "property": "a calculation that gave no result", "of": {"calculation": "magnetocrystalline anisotropy", "settings": {"functional": "r2SCAN", "self-consistent": false}}, "method": {"name": "magnetocrystalline anisotropy, for the crystal as relaxed in r²SCAN+U (U = 2.5 eV on Fe)", "program": "dft"}, "notes": ["The remaining notes are on the crystal's structure and ground state.", "A real form can lie above another if it is made at high pressure or temperature. DFT can also misrank two forms, as r²SCAN puts rutile above anatase, and hcp Co above bcc.", "In our tests on oxides, the gap in r²SCAN with a U missed measured ones by 0.5 eV on average, and was about as often too wide as too narrow.", "r²SCAN+U can choose the wrong magnetic order, or give one to a crystal that really has none."], "caution": "The crystal's structure or ground state is in some doubt; see the notes after the results.", "structure": {"cell": {"a": 12.215}, "sites": [["Fe", "24c", 0, 0.25, 0.25], ["B", "24d", 0.25, 0, 0], ["B", "32e", 0.0797, 0.0797, 0.0797], ["O", "8a", 0, 0, 0], ["O", "96h", 0.0202, 0.0953, 0.1796], ["I", "8b", 0.25, 0.25, 0.25]], "relaxed_in": "r²SCAN+U (U = 2.5 eV on Fe)", "starting_structure": "a calculated one from the Materials Project"}, "ground_state": {"method": "r²SCAN+U", "program": "dft", "energy_above_hull_meV_per_atom": 6, "magnetic_order": "antiferromagnetic"}, "notes_on_the_results": {"notes": ["The anisotropy is not settled, since the spins' response to spin–orbit coupling comes out unstable. An unstable response may be the method's fault, or the calculated collinear order may be no minimum.", "The remaining notes are on the crystal's structure and ground state.", "The crystal lies 6 meV per atom above another structure of this formula, one from the Materials Project in space group R3c."]}, "run_times": {"this_calculation": ["r²SCAN single point with force-theorem magnetic anisotropy, stopped by an error, 3 runs (48 atoms, 3×3×3 k-mesh, spin-polarised): 2.6 to 6.4 min each on 16 vCPUs (Intel Xeon), summing to 14 min."]}}